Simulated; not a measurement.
{"formula": "Ni2(SO4)3", "space_group": "C2/c", "property": "magnetic ground state among collinear orders", "method": {"name": "r²SCAN+U (U = 2.4 eV on Ni)", "program": "dft", "known_error": "On oxides and halides with a U in our tests, it told rightly whether a magnet has a net moment or is an antiferromagnet in 158 of 184, missed measured ordered moments by 0.3 μB on average, and gave an order to 10 of 11 that really have none. Its competing phases and elements may have used any of our builds. Put on one zero, their energies agreed within 0.13 meV per atom in nine of ten, but about one magnetic run in fifty ended in another state."}, "notes": ["The moments are spins alone, and a site's is that within a sphere whose radius is about 0.4 of its atom's shortest bond.", "A label such as O1 counts that element's sites, in the structure's order."], "caution": "Some of these results are doubtful; see the notes after them.", "values": {"magnetic_order": "antiferromagnetic", "kind_of_order_is_decided_in_this_method": false, "net_moment_μB_per_formula_unit": 0.0, "site_moments_μB": {"Ni": [1.76, -1.76], "O1": [0.04, -0.04], "O3": [0.16, -0.16], "O4": [0.19, -0.19], "O5": [0.27, -0.27]}, "list_of_orders": [{"order": "parallel spins", "energy_meV_per_magnetic_atom": 0}, {"order": "spins opposed in all of the Ni–Ni pairs at 3.28 Å, none at 4.50 Å and all at 5.00 Å", "energy_meV_per_magnetic_atom": 2.0}, {"order": "the ground state's order (spins opposed in none of the Ni–Ni pairs at 3.28 Å, none at 4.50 Å and all at 5.00 Å)", "energy_meV_per_magnetic_atom": 2.2}, {"order": "spins opposed in none of the Ni–Ni pairs at 3.28 Å, all at 4.50 Å and all at 5.00 Å", "energy_meV_per_magnetic_atom": 11.8}]}, "structure": {"cell": {"a": 12.676, "b": 7.915, "c": 8.786, "beta": 114.26}, "sites": [["Ni", "8f", 0.1265, 0.2514, 0.0183], ["S", "4e", 0, 0.0758, 0.25], ["S", "8f", 0.1465, 0.3665, 0.6716], ["O", "8f", 0.0217, 0.3711, 0.6191], ["O", "8f", 0.0744, 0.182, 0.1989], ["O", "8f", 0.0731, 0.0346, 0.8895], ["O", "8f", 0.1913, 0.4688, 0.1471], ["O", "8f", 0.1803, 0.2417, 0.5769], ["O", "8f", 0.2026, 0.3296, 0.8558]], "relaxed_in": "r²SCAN+U (U = 2.4 eV on Ni)", "starting_structure": "a calculated one from the Materials Project"}, "ground_state": {"method": "r²SCAN+U", "program": "dft", "energy_above_hull_meV_per_atom": 127}, "notes_on_the_results": {"notes": ["By their coarse meshes of k-points, the list's energies can be several meV off.", "The crystal's relaxation moved far from the starting structure.", "Another structure of this formula, one from the Materials Project in space group R-3, lies 47 meV per atom below the crystal.", "The magnetic order is undecided, since the lowest states are too close to rank with confidence. One of them has a net moment of 6.0 μB per formula unit, and the values are for another. Spins are parallel out to 4.48 Å, and opposed in all of the Ni–Ni pairs at 5.00 Å and in all at 5.04 Å. The spins form alternating (010) layers, 4.0 Å apart.", "This is the lowest state found from 17 collinear starts. The list's distances and energies, per Ni, are from rougher runs with fewer k-points, on the structure relaxed from parallel spins. With the two compared states relaxed and with the full k-points, this state lies 1.6 meV per Ni below parallel spins. The list leaves out further states, from +16.2 up.", "The electrons with a U may settle in several states, and this is the lowest that a search found in this cell.", "The crystal comes out as a metal with its U, which suits insulators: a U favours moments, and an order of charges or orbitals that would open a gap can be missed."]}}